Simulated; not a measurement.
{"formula": "Pd2Au8In", "space_group": "C2/m", "property": "relaxed structure and formation energy", "method": {"name": "r²SCAN", "program": "dft", "known_error": "On alloys and other crystals with few anions or none in our tests, it missed measured formation enthalpies by 0.05 eV per atom and volumes by 1.5% on average. Its competing phases and elements may have used any of our builds. Put on one zero, their energies agreed within 0.13 meV per atom in nine of ten, but about one magnetic run in fifty ended in another state."}, "notes": ["A learned potential took the relaxation's first steps, and DFT finished it. No distortion of lower symmetry was looked for, except any that an order of spins or orbitals brings, so the crystal may be unstable against one.", "The values with spin–orbit coupling rest on a further run, with no atom moved. All the others leave it out.", "The hull is built from a list of measured and predicted phases of these elements, in the same method. Most of those were relaxed by a learned potential and then loosely by DFT, which in a few left the potential's cell as it was.", "In our tests the cohesive energies of 22 transition metals missed by 0.4 eV per atom on average, and a compound carries its elements' errors in proportion.", "The states at the Fermi level are averaged over about 0.1 eV.", "A label such as Au1 counts that element's sites, in the structure's order.", "The formation energy is relative to fcc Pd (ferromagnetic in r²SCAN, unlike the real metal; the moments lower that metal by about 10 meV per Pd atom), fcc Au and tetragonal In.", "Our list of phases has no other structure of this formula, so none was compared."], "structure": {"cell": {"a": 14.689, "b": 4.142, "c": 6.513, "beta": 106.4}, "sites": [["Pd", "4i", 0.273, 0, 0.3628], ["Au", "4i", 0.0952, 0, 0.4561], ["Au", "4i", 0.1829, 0, 0.9105], ["Au", "4i", 0.3602, 0, 0.8088], ["Au", "4i", 0.4526, 0, 0.2739], ["In", "2a", 0, 0, 0]], "relaxed_in": "r²SCAN", "before_relaxation": {"source": "a calculated one from the Alexandria database", "space_group": "C2/m", "cell": {"a": 14.726, "b": 4.202, "c": 6.595, "beta": 106.31}, "sites": [["Pd", "4i", 0.2729, 0, 0.3634], ["Au", "4i", 0.0952, 0, 0.4571], ["Au", "4i", 0.183, 0, 0.9109], ["Au", "4i", 0.3604, 0, 0.8087], ["Au", "4i", 0.4525, 0, 0.2745], ["In", "2a", 0, 0, 0]]}}, "values": {"formation_energy_eV_per_atom": -0.115, "energy_above_hull_meV_per_atom": 59, "cohesive_energy_eV_per_atom": 3.57, "band_gap_eV": 0.0, "states_at_fermi_level_per_eV_per_atom": 0.33, "unenhanced_sommerfeld_coefficient_mJ_per_K2_per_mol_of_atoms": 0.79, "density_g_per_cm3": 16.63, "volume_Å3_per_atom": 17.28, "magnetic_order": "none", "formation_energy_with_spin_orbit_eV_per_atom": -0.118, "band_gap_with_spin_orbit_eV": 0.0, "states_at_fermi_level_with_spin_orbit_per_eV_per_atom": 0.35, "dimensions_of_bonding": 3, "is_polar": false, "nearest_neighbours_Å": {"Pd–Au": 2.82, "Au–Au": 2.86, "Au–In": 2.9}, "neighbours": {"Pd": "10 Au at 2.82 to 2.92 Å and 2 Pd at 2.94 Å [cuboctahedron]", "Au1": "3 Pd (1 at 2.84 and 2 at 2.85 Å), 8 Au at 2.87 to 3.01 Å and 1 In at 2.90 Å [cuboctahedron]", "Au2": "8 Au at 2.86 to 2.95 Å, 3 Pd (1 at 2.87 and 2 at 2.92 Å) and 1 In at 2.91 Å [cuboctahedron]", "Au3": "3 Pd (1 at 2.82 and 2 at 2.85 Å), 7 Au (1 at 2.86, 2 at 2.89 and 4 at 2.95 Å) and 2 In at 2.94 Å [cuboctahedron]", "Au4": "1 Pd at 2.86 Å, 9 Au at 2.88 to 2.95 Å and 2 In at 2.94 Å [cuboctahedron]", "In": "12 Au (2 at 2.90, 2 at 2.91 and 8 at 2.94 Å) [cuboctahedron]"}, "lowest_mixture_of_other_formulas": [{"formula": "Au", "share_of_atoms": 0.636}, {"formula": "Pd2AuIn", "space_group": "P4/mmm", "share_of_atoms": 0.364, "formation_energy_eV_per_atom": -0.478, "structure_is_from": "OQMD"}], "energy_above_that_mixture_meV_per_atom": 59}, "notes_on_the_results": {"notes": ["No lower state came from starting with parallel or opposed spins."]}, "run_times": {"relaxation_and_ground_state": ["The learned potential PET-MAD, first guess at the structure, which DFT may not use (11 atoms): 12 s on 4 vCPUs (AMD EPYC).", "r²SCAN single point, 4 runs (11 atoms): from 17 s (200 k-points, light settings) to 33 s (60 k-points, spin-polarised) on 4 vCPUs (Intel Xeon), summing to 91 s.", "r²SCAN single point, 9 runs: from 7 s (11 atoms, 200 k-points, spin-polarised, light settings) to 2.0 min (22 atoms, 120 k-points, spin-polarised, light settings) on 16 vCPUs, summing to 4.7 min.", "r²SCAN relaxation, 2 runs (11 atoms, 6 steps): 8 s (200 k-points) and 31 s (512 k-points) on 16 vCPUs (AMD EPYC).", "r²SCAN single point with band energies (11 atoms, 240 k-points, bands at 366 k-points): 11 s on 16 vCPUs (AMD EPYC).", "r²SCAN single point with density of states (11 atoms, 135 k-points, 1,080-point k-mesh for the density of states): 9 s on 16 vCPUs (AMD EPYC).", "r²SCAN+SOC single point with density of states (11 atoms, 135 k-points, 1,080-point k-mesh for the density of states): 56 s on 16 vCPUs (AMD EPYC).", "Together these used 1.9 vCPU-hours."]}}